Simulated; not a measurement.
{"formula": "Ni2HfGe", "space_group": "P6_3/mmc", "property": "band gap", "method": {"name": "HSE06, without phonons or spin–orbit coupling", "program": "dft", "known_error": "In our tests HSE06 closed several narrow gaps, of up to 0.3 eV, and an optical one of 0.75 eV. A zero can also be false where the real crystal has a lower symmetry."}, "structure": {"cell": {"a": 4.013, "c": 8.029}, "sites": [["Ni", "4f", "1/3", "2/3", 0.5858], ["Hf", "2c", "1/3", "2/3", 0.25], ["Ge", "2a", 0, 0, 0]], "relaxed_in": "r²SCAN", "starting_structure": "a guess, made by putting other elements into a known structure and scaling its cell"}, "values": {"band_gap_eV": 0.0}, "ground_state": {"method": "r²SCAN", "program": "dft", "energy_above_hull_meV_per_atom": 26, "band_gap_eV": 0.0, "band_gap_with_spin_orbit_eV": 0.0, "magnetic_order": "none"}, "run_times": {"this_property": ["HSE06 single point with band energies (8 atoms, 196 k-points, bands at 8 k-points): 23 s on 16 vCPUs (AMD EPYC)."]}}